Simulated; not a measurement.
{"formula": "Mg3PdPt2", "space_group": "P4/mmm", "property": "electric field gradients and quadrupole couplings", "method": {"name": "r²SCAN", "program": "our DFT code", "known_error": "These runs use's own PAW data, which differ from the ground state's."}, "notes": ["The gradients are for atoms at rest. Vzz is the tensor's principal value of largest size. A coupling is the size of eQVzz/h, for the isotope's tabulated quadrupole moment Q (Stone, IAEA, INDC(NDS)-0833, 2021). A site's number counts its element's sites in the structure's order.", "Spin–orbit coupling is left out, which can move the gradients at and beside Pt. In our tests it moved some heavy elements' by next to nothing, and Bi's in Bi₂Se₃ by over half.", "We haven't compared a gradient at Pt with measurement, so the known error doesn't cover it."], "caution": "Some of these results are doubtful; see the notes after them.", "structure": {"cell": {"a": 2.995, "c": 10.375}, "sites": [["Mg", "1a", 0, 0, 0], ["Mg", "2g", 0, 0, 0.3322], ["Pd", "1d", 0.5, 0.5, 0.5], ["Pt", "2h", 0.5, 0.5, 0.1674]], "relaxed_in": "r²SCAN", "starting_structure": "a calculated one from the Alexandria database"}, "values": {"sites": {"Mg1": {"Vzz_1e21_V_per_m2": -0.54, "asymmetry": 0.0, "isotope": "25Mg", "quadrupole_coupling_size_MHz": 2.59, "highest_NQR_line_MHz": 0.778}, "Mg2": {"Vzz_1e21_V_per_m2": -0.61, "asymmetry": 0.0, "isotope": "25Mg", "quadrupole_coupling_size_MHz": 2.95, "highest_NQR_line_MHz": 0.886}, "Pd": {"Vzz_1e21_V_per_m2": 6.51, "asymmetry": 0.0, "isotope": "105Pd", "quadrupole_coupling_size_MHz": 104, "highest_NQR_line_MHz": 31.2}, "Pt": {"Vzz_1e21_V_per_m2": 16.9, "asymmetry": 0.0, "Vzz_axis": "along c"}}}, "ground_state": {"method": "r²SCAN", "program": "our DFT code", "energy_above_hull_meV_per_atom": 6, "magnetic_order": "none"}, "notes_on_the_results": {"notes": ["By Löwdin's projections in our DFT code, Pt's d orbitals hold 9.41 electrons, and dxy + dx²−y² − (dxz + dyz)/2 − dz² is −0.07, with z along the axis of Vzz. These counts move charge from anions to cations, so they compare only between sites with like neighbours, and to about 0.03 electron. A positive imbalance makes Vzz more positive, but uneven p orbitals, which aren't counted, often outweigh it.", "The gradient at Pd and Pt is what is left of large parts that cancel. In our repeats of gradients over 0.3 × 10²¹ V/m² that passed our other checks, our DFT code's and VASP's sizes differed by over a quarter at 3 of 36 sites of Pd.", "At Mg1, Mg2 and Pd, a coarser mesh of k-points may change the gradient by up to a quarter, or by 0.04 × 10²¹ V/m² where it is small."]}, "run_times": {"this_property": ["Our DFT code, r²SCAN single point with electric field gradients (6 atoms, 4,332 k-points): 32 s on 4 vCPUs (Intel Xeon).", "Our DFT code, r²SCAN single point with electric field gradients on a coarser k-mesh as a check (6 atoms, 1,936 k-points): 23 s on 4 vCPUs (Intel Xeon).", "Our DFT code, r²SCAN single point (6 atoms, 972 k-points): 18 s on 4 vCPUs (AMD EPYC).", "Together these used 4.9 vCPU-minutes."]}}